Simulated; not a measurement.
{"material": "Fm-3m YSe(100) on P6₃/mmc Nb₂GaC(0001)", "family": "joints between two conductors", "design": {"substrate": "Nb2GaC", "film": "YSe", "fit": 1}, "method": "One abrupt interface between two stoichiometric slabs in vacuum, at 0 K, with the film strained to the substrate. Indices are on the axes of each space group's standard setting. Each crystal was relaxed beforehand in r²SCAN+rVV10 in VASP. The learned potential PET-MAD ranked its faces and endings, and with D3 chose the arrangement, and but for magnetic metals and some other magnets set the film's thinning and inner displacements and each slab's far face, which DFT holds as they are. r²SCAN+rVV10 in our DFT code (PAW, 480 eV, dipole correction) relaxed up to 6 Å on each side of the interface, and the same atoms of each slab alone, for up to three pairs of endings. The values are those of the pair with the highest work of separation less the cost of its two cuts, which is the potential's less what the bare slabs gain in DFT.", "check_against_measurements": {"summary": "The works were compared with published values for 30 pairs. The 6 pairs of solid elements, whose values rest on estimated surface energies, were 0.27 J/m² off (root mean square), but the 24 of a metal on a carbide, nitride or boride, mostly measured as liquid drops and then raised by 28% (the median by which the solid metals' calculated surface energies exceed their liquids' measured surface tensions), were 1.3 J/m² too high on average, and their differences hardly beat predicting none (1.15 against 1.26 J/m²). The work functions of 41 faces, nearly all of elements, were 0.31 eV off, and 0.11 eV too low on average. Works between other compounds, and the distance, are unchecked. About a fifth of the library was added after this comparison: most of its magnets, ordered alloys and semimetals, every crystal of over 24 atoms, and those with Pr, Nd or a noble gas.", "properties": {"work of separation": {"bar": "missed, with an error in a change of 1.18 J/m², against a bar of 0.45 and 1.44 for predicting no change", "least_change_taken_as_resolved": "1.45 J/m²"}, "contact potential": {"bar": "missed, with an error in a change of 0.41 eV, against a bar of 0.30 and 0.82 for predicting no change", "least_change_taken_as_resolved": "0.45 eV"}}}, "warnings": ["Nothing tests how far the two crystals would react in time, or whether this interface could be grown. Other faces, endings or oxygen contents can give very different values."], "substrate": {"formula": "Nb2GaC", "space_group": "P6_3/mmc", "lattice_lengths_A": [3.126, 3.126, 13.54], "face": "(0001)", "cells_in_the_ending": 1, "outer_planes_before_relaxing": "Nb, C at 1.2 Å, Nb at 2.5 Å", "on_the_relaxed_bare_face": "each element's outermost atom lies at a depth of 0.0 Å for Nb, 1.1 Å for C and 4.6 Å for Ga", "bare_work_function_eV": 4.77}, "film": {"formula": "YSe", "space_group": "Fm-3m", "lattice_lengths_A": [5.742, 5.742, 5.742], "face": "(100)", "cells_in_the_ending": 1, "outer_planes_before_relaxing": "YSe, YSe at 2.9 Å", "on_the_relaxed_bare_face": "each element's outermost atom lies at a depth of 0.0 Å for Se and 0.5 Å for Y", "note": "The lattice lengths are the unstrained crystal's, and the bare levels the strained film's.", "bare_work_function_eV": 2.67}, "fit": "6 cells of YSe(100) on 12 of Nb₂GaC(0001), with [01-3] along [11-20], in 101.6 Å² and 156 atoms; the film is strained by +4.9% and −2.1% in the plane and −0.2% along its normal", "values": {"work_of_separation_J_per_m2": 2.27, "shortest_distance_across_A": 2.66, "contact_potential_eV": -2.1}, "standard_errors": {}, "definitions": {"work_of_separation_J_per_m2": "The energy to part the interface into two relaxed slabs, with the film still strained.", "shortest_distance_across_A": "The shortest distance between an atom of the substrate and one of the film.", "contact_potential_eV": "The film's work function less the substrate's, on the bare faces that join."}, "search": ["the learned potential PET-MAD, with D3's dispersion, relaxed 32 placings of 2 pairs of endings, and has a work of separation of 2.45 J/m² for this one", "Nb₂GaC ends, before relaxing and in one cell of its face, in Nb, C at 1.2 Å, Nb at 2.5 Å", "YSe ends, before relaxing and in one cell of its face, in YSe, YSe at 2.9 Å"], "other_endings": ["in the same DFT with Nb₂GaC ending in Ga, Nb at 2.2 Å, which ranks 0.27 J/m² behind: contact potential −1.69 eV and work of separation 1.96 J/m², with a bare work function of 4.36 eV for Nb₂GaC and Y–Ga nearest across (its joined cell's furthest atom, of Ga, moved 1.59 Å; less sure, for a rearranged joined cell)"], "bonding": "shortest distance across 2.66 Å (Se–Nb, the film's atom first); contacts within 1.17 times their covalent radii and 0.7 Å of both atoms' shortest: Se–Nb 12.8 per nm² at 2.66–3.02 Å, Y–Nb 12.8 per nm² at 3.06–3.48 Å", "structure": {"cell_A": [[-9.378, 0.0, 0.0], [3.126, -10.829, 0.0], [0.0, 0.0, 40.32]], "symbols": "Ga Nb C Nb Ga Nb C Nb Ga Nb C Nb Ga Nb C Nb Ga Nb C Nb Ga Nb C Nb Ga Nb C Nb Ga Nb C Nb Ga Nb C Nb Ga Nb C Nb Ga Nb C Nb Ga Nb C Nb Ga Nb C Nb Ga Nb C Nb Ga Nb C Nb Ga Nb C Nb Ga Nb C Nb Ga Nb C Nb Ga Nb C Nb Ga Nb C Nb Ga Nb C Nb Ga Nb C Nb Ga Nb C Nb Ga Nb C Nb Y Se Y Se Y Se Y Se Y Se Y Se Y Se Y Se Y Se Y Se Y Se Y Se Y Se Y Se Y Se Y Se Y Se Y Se Y Se Y Se Y Se Y Se Y Se Y Se Y Se Y Se Y Se Y Se Y Se Y Se", "substrate_atoms": 96, "positions_from_the_learned_potential_A": [[-4.69, -6.32, 7.4], [-3.13, -7.22, 9.5], [-4.69, -8.12, 10.72], [-4.69, -6.32, 11.95], [-3.13, -7.22, 14.11], [-4.67, -6.33, 16.27], [-4.67, -8.12, 17.52], [-3.14, -7.21, 18.86], [-6.25, -3.61, 7.4], [-4.69, -4.51, 9.5], [-6.26, -5.42, 10.72], [-6.25, -3.61, 11.95], [-4.69, -4.51, 14.11], [-6.27, -3.58, 16.24], [-6.29, -5.4, 17.4], [-4.74, -4.56, 18.64], [-7.81, -0.91, 7.4], [-6.25, -1.81, 9.5], [-7.82, -2.71, 10.72], [-7.82, -0.9, 11.95], [-6.25, -1.8, 14.11], [-7.82, -0.9, 16.31], [-7.82, -2.7, 17.53], [-6.2, -1.78, 18.7], [-1.56, -6.32, 7.4], [-0.0, -7.22, 9.5], [-1.57, -8.12, 10.72], [-1.57, -6.32, 11.95], [0.0, -7.22, 14.11], [-1.59, -6.32, 16.28], [-1.61, -8.1, 17.51], [0.02, -7.26, 18.63], [-3.12, -3.61, 7.4], [-1.57, -4.51, 9.5], [-3.13, -5.42, 10.72], [-3.13, -3.61, 11.95], [-1.56, -4.51, 14.11], [-3.1, -3.6, 16.29], [-3.12, -5.43, 17.52], [-1.56, -4.52, 18.75], [-4.69, -0.91, 7.4], [-3.13, -1.81, 9.5], [-4.69, -2.71, 10.72], [-4.69, -0.9, 11.95], [-3.13, -1.8, 14.11], [-4.68, -0.9, 16.26], [-4.7, -2.73, 17.47], [-3.18, -1.83, 18.72], [-3.12, -9.03, 7.4], [-1.57, -9.93, 9.5], [-6.26, -0.0, 10.72], [-3.13, -9.02, 11.95], [-1.56, -9.93, 14.11], [-3.13, -9.01, 16.28], [-3.12, -10.81, 17.5], [-1.51, -9.9, 18.65], [1.57, -6.32, 7.4], [-6.25, -7.22, 9.5], [1.56, -8.12, 10.72], [1.56, -6.32, 11.95], [-6.25, -7.22, 14.11], [1.54, -6.31, 16.22], [1.59, -8.13, 17.43], [-6.26, -7.17, 18.63], [0.0, -3.61, 7.4], [-7.82, -4.51, 9.5], [-0.0, -5.42, 10.72], [-0.0, -3.61, 11.95], [-7.82, -4.51, 14.11], [-0.01, -3.59, 16.3], [-0.01, -5.41, 17.47], [-7.8, -4.55, 18.7], [-1.56, -0.91, 7.4], [-0.0, -1.81, 9.5], [-1.57, -2.71, 10.72], [-1.57, -0.9, 11.95], [0.0, -1.8, 14.11], [-1.53, -0.92, 16.3], [-1.55, -2.69, 17.57], [0.01, -1.81, 18.86], [0.0, -9.03, 7.4], [1.56, -9.93, 9.5], [-3.13, -0.0, 10.72], [-0.0, -9.02, 11.95], [1.56, -9.93, 14.11], [0.0, -9.03, 16.24], [-3.1, -0.03, 17.48], [1.55, -9.89, 18.7], [-6.25, -9.03, 7.4], [-4.69, -9.93, 9.5], [-0.0, -0.0, 10.72], [-6.25, -9.02, 11.95], [-4.69, -9.93, 14.11], [-6.23, -9.06, 16.27], [0.0, -0.02, 17.56], [-4.69, -9.92, 18.76], [-2.35, -9.89, 32.54], [-5.22, -10.79, 32.92], [-5.22, -10.79, 29.96], [-2.35, -9.89, 29.83], [-2.35, -9.89, 27.04], [-5.21, -10.79, 27.04], [-5.23, -10.81, 24.08], [-2.35, -9.9, 24.23], [-2.66, -9.94, 21.44], [-8.46, -0.17, 21.19], [-3.92, -4.47, 32.54], [-6.78, -5.37, 32.92], [-6.78, -5.37, 29.96], [-3.91, -4.47, 29.83], [-3.91, -4.47, 27.04], [-6.78, -5.37, 27.04], [-6.75, -5.4, 24.04], [-3.91, -4.47, 24.23], [-3.59, -4.37, 21.43], [-6.39, -5.45, 20.86], [-7.56, -2.67, 32.54], [-1.05, -3.57, 32.92], [-1.05, -3.57, 29.96], [-7.56, -2.67, 29.83], [-7.56, -2.67, 27.04], [-1.04, -3.57, 27.04], [-1.02, -3.57, 24.07], [-7.54, -2.68, 24.24], [-7.4, -2.8, 21.46], [-0.87, -3.4, 21.16], [-1.83, -0.86, 32.54], [-4.7, -1.76, 32.92], [-4.7, -1.77, 29.96], [-1.83, -0.86, 29.83], [-1.83, -0.86, 27.04], [-4.69, -1.76, 27.04], [-4.69, -1.77, 24.04], [-1.84, -0.86, 24.24], [-1.95, -0.77, 21.45], [-4.7, -1.75, 21.09], [-6.0, -8.08, 32.54], [0.51, -8.98, 32.92], [0.51, -8.98, 29.96], [-6.0, -8.08, 29.83], [-5.99, -8.08, 27.04], [0.52, -8.98, 27.04], [0.49, -8.98, 24.03], [-6.02, -8.09, 24.23], [-6.04, -8.29, 21.41], [0.14, -8.95, 20.84], [-0.27, -6.28, 32.54], [-3.13, -7.18, 32.92], [-3.13, -7.18, 29.96], [-0.26, -6.28, 29.83], [-0.26, -6.28, 27.04], [-3.13, -7.18, 27.04], [-3.15, -7.19, 24.23], [-0.26, -6.29, 24.23], [-0.33, -6.15, 21.42], [-3.17, -7.17, 21.5]], "relaxed_positions_A": [[-4.69, -6.32, 7.4], [-3.13, -7.22, 9.5], [-4.69, -8.12, 10.72], [-4.69, -6.32, 11.95], [-3.13, -7.22, 14.11], [-4.67, -6.32, 16.28], [-4.68, -8.12, 17.53], [-3.15, -7.21, 18.85], [-6.25, -3.61, 7.4], [-4.69, -4.51, 9.5], [-6.26, -5.42, 10.72], [-6.25, -3.61, 11.95], [-4.69, -4.51, 14.11], [-6.27, -3.58, 16.25], [-6.29, -5.39, 17.42], [-4.74, -4.54, 18.65], [-7.81, -0.91, 7.4], [-6.25, -1.81, 9.5], [-7.82, -2.71, 10.72], [-7.82, -0.9, 11.95], [-6.25, -1.8, 14.11], [-7.81, -0.89, 16.29], [-7.81, -2.7, 17.53], [-6.23, -1.78, 18.7], [-1.56, -6.32, 7.4], [-0.0, -7.22, 9.5], [-1.57, -8.12, 10.72], [-1.57, -6.32, 11.95], [0.0, -7.22, 14.11], [-1.58, -6.32, 16.29], [-1.59, -8.11, 17.53], [0.03, -7.25, 18.63], [-3.12, -3.61, 7.4], [-1.57, -4.51, 9.5], [-3.13, -5.42, 10.72], [-3.13, -3.61, 11.95], [-1.56, -4.51, 14.11], [-3.12, -3.6, 16.29], [-3.13, -5.42, 17.54], [-1.56, -4.53, 18.73], [-4.69, -0.91, 7.4], [-3.13, -1.81, 9.5], [-4.69, -2.71, 10.72], [-4.69, -0.9, 11.95], [-3.13, -1.8, 14.11], [-4.68, -0.9, 16.26], [-4.71, -2.72, 17.49], [-3.16, -1.82, 18.71], [-3.12, -9.03, 7.4], [-1.57, -9.93, 9.5], [-6.26, -0.0, 10.72], [-3.13, -9.02, 11.95], [-1.56, -9.93, 14.11], [-3.13, -9.0, 16.29], [-3.11, -10.81, 17.5], [-1.51, -9.92, 18.65], [1.57, -6.32, 7.4], [-6.25, -7.22, 9.5], [1.56, -8.12, 10.72], [1.56, -6.32, 11.95], [-6.25, -7.22, 14.11], [1.55, -6.3, 16.23], [1.59, -8.12, 17.45], [-6.26, -7.18, 18.63], [0.0, -3.61, 7.4], [-7.82, -4.51, 9.5], [-0.0, -5.42, 10.72], [-0.0, -3.61, 11.95], [-7.82, -4.51, 14.11], [-0.01, -3.59, 16.29], [-0.01, -5.42, 17.49], [-7.81, -4.54, 18.69], [-1.56, -0.91, 7.4], [-0.0, -1.81, 9.5], [-1.57, -2.71, 10.72], [-1.57, -0.9, 11.95], [0.0, -1.8, 14.11], [-1.54, -0.91, 16.3], [-1.56, -2.7, 17.56], [0.02, -1.82, 18.8], [0.0, -9.03, 7.4], [1.56, -9.93, 9.5], [-3.13, -0.0, 10.72], [-0.0, -9.02, 11.95], [1.56, -9.93, 14.11], [0.01, -9.03, 16.25], [-3.09, -0.03, 17.49], [1.55, -9.91, 18.7], [-6.25, -9.03, 7.4], [-4.69, -9.93, 9.5], [-0.0, -0.0, 10.72], [-6.25, -9.02, 11.95], [-4.69, -9.93, 14.11], [-6.24, -9.04, 16.27], [0.0, -0.01, 17.56], [-4.68, -9.91, 18.73], [-2.37, -9.9, 32.6], [-5.23, -10.8, 32.99], [-5.23, -10.8, 30.03], [-2.36, -9.9, 29.89], [-2.36, -9.9, 27.1], [-5.22, -10.8, 27.1], [-5.29, -10.83, 24.05], [-2.36, -9.92, 24.29], [-2.69, -9.91, 21.48], [-8.45, -0.17, 21.16], [-3.93, -4.48, 32.6], [-6.79, -5.39, 32.99], [-6.79, -5.39, 30.03], [-3.92, -4.48, 29.89], [-3.92, -4.49, 27.1], [-6.79, -5.39, 27.1], [-6.8, -5.41, 24.03], [-3.94, -4.48, 24.29], [-3.57, -4.37, 21.49], [-6.42, -5.46, 20.9], [-7.58, -2.68, 32.6], [-1.06, -3.58, 32.99], [-1.06, -3.58, 30.03], [-7.57, -2.68, 29.89], [-7.57, -2.68, 27.1], [-1.05, -3.58, 27.1], [-1.0, -3.56, 24.04], [-7.53, -2.69, 24.31], [-7.44, -2.83, 21.52], [-0.88, -3.41, 21.14], [-1.84, -0.88, 32.6], [-4.71, -1.78, 32.99], [-4.71, -1.78, 30.03], [-1.84, -0.87, 29.89], [-1.84, -0.88, 27.1], [-4.7, -1.78, 27.1], [-4.69, -1.78, 24.04], [-1.87, -0.87, 24.31], [-1.88, -0.78, 21.5], [-4.69, -1.74, 21.09], [-6.01, -8.09, 32.6], [0.5, -9.0, 32.99], [0.5, -9.0, 30.03], [-6.01, -8.09, 29.89], [-6.0, -8.1, 27.1], [0.51, -9.0, 27.1], [0.49, -8.98, 24.01], [-6.0, -8.09, 24.3], [-6.14, -8.32, 21.47], [0.18, -8.97, 20.89], [-0.28, -6.29, 32.6], [-3.14, -7.19, 32.99], [-3.14, -7.19, 30.03], [-0.28, -6.29, 29.89], [-0.27, -6.29, 27.1], [-3.14, -7.19, 27.1], [-3.12, -7.19, 24.22], [-0.28, -6.29, 24.31], [-0.33, -6.16, 21.49], [-3.2, -7.16, 21.5]], "largest_force_eV_per_A": 0.079}, "run_times": ["structure search with the learned potential PET-MAD and D3 (156 atoms): 192 s on 16 vCPUs (AMD EPYC).", "r²SCAN+rVV10 relaxation of a slab in our DFT code, 5 runs (60 to 156 atoms): 50 to 424 s each on 16 vCPUs (AMD EPYC).", "r²SCAN+rVV10 single point of a slab in our DFT code, 2 runs (156 atoms): 182 to 197 s each on 60 vCPUs (Intel Xeon).", "r²SCAN+rVV10 single point of a slab in our DFT code, 3 runs (60 to 96 atoms): 46 to 135 s each on 16 vCPUs (AMD EPYC, Intel Xeon)."]}